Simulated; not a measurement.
{"film": "amorphous Ga–Zn oxide (Ga:Zn = 1:2)", "defect": "two H in an oxygen vacancy", "method": "Plane-wave PAW DFT in VASP 6.6.1, with the potentials In_d, Ga_d_GW, Zn, O and H, at 450 eV, in a periodic amorphous cell of about 72 metal atoms, made self-consistent at the one k-point (¼, ¼, ¼). Each run begins with a rough one in PBEsol, which in a charged cell gives a BRMIX warning, as it starts from neutral atoms. Every run is a single point at a structure that r²SCAN relaxed in our DFT code, in a cell that a learned potential had quenched. A defect's structure is a minimum from a search about one site. It needn't be the lowest there, nor its charge the stable one. The cell has one defect for about 100 O, and a uniform background cancels any charge. Its O are matched to the perfect film's by the least movement, which also names any vacant site, and a distance from the defect is from the nearest of that site and its H. r²SCAN and LAK are meta-GGAs, and HSE06 is a screened hybrid. A quadrupole coupling, as NMR sees it, is C_Q = eQV_zz/h, where V_zz is the largest principal value in size of the electric field gradient at the nucleus, with the atoms at rest and no spin. η is that tensor's asymmetry, from 0 to 1, and near 1 the sign of C_Q means little. Q is 2.85783 for ²H, −25.58 for ¹⁷O, 772 for ¹¹⁵In, 107 for ⁷¹Ga and 122 for ⁶⁷Zn, in mb (Pyykkö, Mol. Phys. 116, 1328, 2018), the last good to 8%. The cores are frozen, so their polarisation is left out. The atoms described are any H, any hydroxyl's O, the nearest metal to any H on metal and, where electrons are trapped, the nearby metal or pair of metals whose spheres gain most s electrons in r²SCAN. Beside an H, those must also match the metals that hold the electrons in our DFT code. If that leaves no O or no metal, the most changed one is added, which is that within 4 Å whose 1s level the defect moves most, up or down. In, Ga and Zn count as bonded to O within 2.65, 2.35 and 2.5 Å, and to H within 2.45, 2.2 and 2.25, and H to O within 1.3.", "film's_making": "The film is modelled by 7 cubic, periodic and stoichiometric cells of 156 atoms, with no surface and no hydrogen of their own. A learned potential cooled each from a melt, at 30 K/ps from 1,900 to 700 K, at no pressure. Most compositions were cooled more slowly, but those like this one then tend to crystallise. 1 more of this film's cells was dropped for beginning to crystallise. r²SCAN relaxed the cells to zero pressure, though a cube keeps a shear stress of about 1 GPa, and aged them: it put a vacancy (neutral, and +2) or a proton at each O, or a hydride beside each metal atom, relaxed, undid that and relaxed again, and kept any form that was over 0.04 eV lower with no O–O or metal–metal bond. A wider search can still find lower ones. A sputtered or ALD film isn't made so, and its structure may differ.", "known_errors": "Against PySCF's r²SCAN with all electrons in 11 small molecules, the gradients at In, Ga and Zn were on average 10 to 12% too small with the usual potentials, and 2 to 4% with semicore ones, which free the next s and p shells. With either they were about 4% too small at O, and 3% too large at H. In four cells of amorphous InGaZnO₄, semicore potentials raised In's by 10%, Ga's by 9% and Zn's by 4%. No value here is corrected for that. In five defects' cells with the usual potentials, a cutoff of 600 eV or four k-points moved an element's in r²SCAN by under 1% on average. No larger cell was tried, and no second code has repeated a film.", "lab_check": "Against seven measured couplings of Zn, Ga and O in crystalline oxides and hydroxides, r²SCAN's median miss was 20%, which misses our bar of 15%, LAK's 20% and HSE06's 18%. r²SCAN's were 20 to 26% too small at three Ga, 43% at the one Zn, and up to 17% too large at three O. With semicore potentials, which we tried afterwards, its median miss was 18%. We found none at In or H, or in a film.", "series": "Quadrupole couplings: pairs of H in oxygen vacancies in amorphous Ga–Zn oxide (Ga:Zn = 1:2)", "cell": {"name": "cell 3, site 113", "atoms_with_no_defect": "Ga24 Zn48 O84", "side_Å": 12.61, "film's_density_g/cm³": 5.14}, "charge": "+2", "hydrogen_is": "one H on metal and a hydroxyl", "metals_about_the_vacant_site_in_the_perfect_film": "GaZn3", "atoms_within_4_Å_of_the_defect_or_described_below,_by_their_numbers_in_this_cell,_xyz_in_Å": "the vacant site: -0.22 0.66 -0.41; H 155: 0.00 0.00 0.00; H 156: -0.32 -0.67 3.11; O 145: 0.12 0.23 3.06; O 89: -0.01 -2.22 3.04; Zn 54: -0.05 1.03 1.27; Zn 36: -1.46 -0.81 -0.02; Zn 64: 1.77 -1.18 2.90; Zn 30: 2.01 -1.15 -0.71; Ga 5: 0.10 1.28 4.65; O 102: -1.63 2.14 1.53; O 83: 1.89 -1.92 1.03; Ga 8: -1.02 -3.29 4.10; O 138: 1.07 -1.31 -2.34; O 108: -2.33 -0.87 -1.73; O 134: 0.97 2.81 1.20; Zn 25: 0.21 -2.87 1.23; O 91: 0.79 2.21 -2.75; Ga 0: -0.78 3.01 -2.24; O 118: 2.96 0.49 -0.52; O 125: -2.83 -0.42 1.30; Zn 63: 2.37 1.77 -1.75; O 81: 0.47 0.12 6.05; O 139: -1.62 -2.72 0.51; Zn 40: -3.01 -2.23 1.99; O 129: -2.34 2.06 -2.59; Ga 19: -0.73 3.64 1.09; O 82: -0.86 3.97 -0.69; O 132: 2.44 -2.15 4.49; O 96: -1.20 -2.64 5.84; O 80: -1.41 2.26 4.70; O 88: 3.02 0.38 2.69; Zn 60: -0.57 -1.74 -3.03; Ga 12: -2.40 0.27 -3.19; O 78: -2.79 -3.18 3.63; Zn 56: -1.20 -0.78 -6.06; O 122: -2.90 -0.38 5.70; O 103: 1.56 2.31 4.23; Ga 22: -3.23 1.30 1.71; Zn 46: 2.07 -1.03 6.06; Zn 53: -3.13 1.38 4.90; O 106: -0.90 -0.05 -4.22", "about_this_form": ["The film doesn't go back once this defect is undone, so its changes include a lasting rearrangement."], "nuclei": [{"nucleus": "²H of atom 155", "is": "an H on metal", "neighbours_(and_how_many_O_each_metal_has)": "Zn at 1.64 Å (3 O), Zn at 1.67 Å (3 O); nearest O at 2.89 and 2.89 Å", "C_Q_MHz": {"r²SCAN": 0.048, "LAK": -0.049, "HSE06": 0.049}, "η": {"r²SCAN": 1.0, "LAK": 0.99, "HSE06": 1.0}}, {"nucleus": "²H of atom 156", "is": "a hydroxyl's H", "neighbours_(and_how_many_O_each_metal_has)": "nearest O at 1.008 and 1.58 Å; its O has Ga at 1.91 Å (4 O), Zn at 1.96 Å (3 O), Zn at 2.18 Å (5 O)", "C_Q_MHz": {"r²SCAN": 0.176, "LAK": 0.173, "HSE06": 0.177}, "η": {"r²SCAN": 0.07, "LAK": 0.07, "HSE06": 0.08}}, {"nucleus": "¹⁷O of atom 145", "is": "a hydroxyl's O", "neighbours_(and_how_many_O_each_metal_has)": "Ga at 1.91 Å (4 O), Zn at 1.96 Å (3 O), Zn at 2.18 Å (5 O); H at 1.008 Å", "from_the_defect_Å": 1.01, "in_the_perfect_film": "Ga at 1.83 Å (4 O), Zn at 1.84 Å (4 O), Zn at 1.94 Å (5 O)", "moved_from_there_Å": 0.03, "in_the_perfect_film_in_r²SCAN": {"C_Q_MHz": 4.29, "η": 0.85}, "C_Q_MHz": {"r²SCAN": 4.47, "LAK": 4.45, "HSE06": 4.55}, "η": {"r²SCAN": 0.68, "LAK": 0.79, "HSE06": 0.68}}, {"nucleus": "⁶⁷Zn of atom 54", "is": "the nearest metal to an H on metal", "neighbours": "O at 1.95, 1.96 and 2.05 Å; H at 1.64 Å; nearest metal Zn at 2.65 Å", "from_the_defect_Å": 1.64, "in_the_perfect_film": "O at 1.84, 1.96, 1.97 and 2.17 Å; nearest metal Ga at 2.71 Å", "moved_from_there_Å": 0.24, "in_the_perfect_film_in_r²SCAN": {"C_Q_MHz": -28.3, "η": 0.87}, "C_Q_MHz": {"r²SCAN": 15.3, "LAK": 15.6, "HSE06": 15.7}, "η": {"r²SCAN": 0.77, "LAK": 0.79, "HSE06": 0.83}}], "other_atoms_within_4_Å": {"columns": "the atom (and its neighbours), its distance from the defect in Å, C_Q in MHz in the perfect film in r²SCAN, the same here in r²SCAN, LAK and HSE06, and η here in r²SCAN", "rows": ["O 89 (GaZn2, was GaZn3) 1.58 3.33 -3.00 -2.80 -3.16 0.64", "Zn 36 (3 O and 1 H, was 4 O) 1.67 24.3 11.5 11.8 12.1 0.42", "Zn 64 (5 O) 2.16 14.7 17.4 17.9 17.7 0.38", "Zn 30 (4 O) 2.42 18.3 39.2 39.9 40.1 0.29", "Ga 5 (4 O) 2.53 -11.4 19.3 19.5 20.3 0.69", "O 102 (Ga2Zn) 2.82 -5.17 5.14 4.74 5.35 0.78", "O 83 (Zn4) 2.89 -2.02 2.13 2.03 2.18 0.55", "Ga 8 (4 O) 2.89 -21.8 -14.3 -14.1 -14.8 0.62", "O 138 (GaZn2) 2.89 5.24 5.32 4.89 5.51 0.22", "O 108 (GaZn3) 2.93 -3.41 3.78 3.50 3.92 0.91", "O 134 (GaZn3) 2.94 4.88 4.51 4.19 4.70 0.37", "Zn 25 (4 O) 2.94 -15.6 20.1 20.3 20.3 0.57", "O 91 (GaZn3) 2.99 2.93 3.51 3.33 -3.64 0.99", "Ga 0 (4 O) 3.03 13.0 16.5 16.4 17.2 0.51", "O 118 (Zn3) 3.05 4.12 -4.06 -3.80 4.25 1.00", "O 125 (GaZn2) 3.10 4.33 3.84 3.55 4.04 0.85", "Zn 63 (4 O) 3.13 -25.5 -35.7 -36.2 -37.5 0.83", "O 81 (GaZn3) 3.14 -2.66 -3.06 -2.95 -3.18 0.36", "O 139 (Zn4) 3.21 2.91 2.83 2.65 2.93 0.73", "Zn 40 (4 O) 3.30 -21.9 -24.7 -25.0 -25.9 0.36", "O 129 (Ga3) 3.35 5.85 6.02 5.52 6.29 0.30", "Ga 19 (4 O) 3.38 12.0 16.1 16.1 16.7 0.45", "O 82 (Ga2Zn) 3.38 5.61 4.67 4.36 4.85 0.91", "O 132 (GaZn3) 3.42 -2.64 -1.98 -1.90 -2.03 0.81", "O 96 (GaZn3) 3.48 -3.06 -2.94 -2.78 -3.05 0.49", "O 80 (GaZn2) 3.51 5.43 5.53 5.08 5.71 0.45", "O 88 (GaZn3) 3.53 -2.60 1.99 -1.93 -2.04 0.98", "Zn 60 (4 O) 3.55 37.8 -42.3 -42.3 -44.7 0.78", "Ga 12 (4 O) 3.55 -9.5 -8.4 8.5 -9.0 0.98", "O 78 (GaZn2) 3.56 4.41 3.75 3.47 3.86 0.63", "Zn 56 (4 O) 3.56 -19.6 18.2 18.4 18.4 0.90", "O 122 (Zn4) 3.66 2.48 -2.21 -2.06 2.29 0.96", "O 103 (Ga2Zn) 3.70 4.54 5.03 4.65 5.26 0.28", "Ga 22 (4 O) 3.73 -13.4 -13.7 -13.6 -14.4 0.59", "Zn 46 (4 O) 3.82 12.9 11.4 11.8 11.9 0.81", "Zn 53 (4 O) 3.91 18.0 17.1 17.4 17.6 0.48", "O 106 (GaZn3) 3.93 -2.52 -2.89 -2.69 -3.06 0.59"]}, "run_times": ["r²SCAN ground state, with core levels and field gradients, in VASP, 2 runs (156 to 157 atoms): 485 to 719 s each on 16 vCPUs (AMD EPYC).", "LAK ground state, with core levels and field gradients, in VASP (157 atoms): 496 s on 16 vCPUs (Intel Xeon).", "HSE06 ground state, with core levels and field gradients, in VASP (157 atoms): 4,674 s on 16 vCPUs (Intel Xeon)."]}